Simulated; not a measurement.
{"formula": "Ni9Ga2Al", "space_group": "P4/mmm", "property": "electric field gradients and quadrupole couplings", "method": {"name": "r²SCAN", "program": "our DFT code", "known_error": "In our tests on 74 crystals, none a known magnet or with a U, 83 quadrupole couplings lay typically 10% from the measured ones, but small ones can be far off, and in four salts with nearly degenerate d orbitals Fe's Mössbauer splittings were mostly 1.6 to 3 times too large."}, "notes": ["The gradients are for atoms at rest. Vzz is the tensor's principal value of largest size. A coupling is the size of eQVzz/h, for the isotope's tabulated quadrupole moment Q (Stone, IAEA, INDC(NDS)-0833, 2021). A site's number counts its element's sites in the structure's order.", "The gradient at Ni1, Ni2, Ni3 and Ni4 is less sure than the known error says. In our repeats of gradients over 0.3 × 10²¹ V/m² that passed our other checks, our DFT code's and VASP's sizes differed by over a quarter at 17 of 48 sites of Ni and 12 of 44 of Ir, against 4% of all others.", "The gradients are those of the magnetic state, whose order, uneven filling of the orbitals or slight distortion can give a site a gradient or an asymmetry that the structure's symmetry forbids. Where it makes a site's atoms differ, the largest is given. An NQR line leaves out the hyperfine field of that order, which would split it.", "The remaining notes are on the crystal's structure and ground state.", "r²SCAN can give a metal moments that are too large, or that the real one lacks, and can choose the wrong order."], "caution": "Some of these results are doubtful; see the notes after them.", "values": {"sites": {"Ni1": {"Vzz_1e21_V_per_m2": -1.77, "asymmetry": 0.0, "isotope": "61Ni", "quadrupole_coupling_size_MHz": 6.92, "highest_NQR_line_MHz": 3.46}, "Ni2": {"Vzz_1e21_V_per_m2": -1.95, "asymmetry": 0.05, "isotope": "61Ni", "quadrupole_coupling_size_MHz": 7.65, "highest_NQR_line_MHz": 3.83}, "Ni3": {"Vzz_1e21_V_per_m2": -1.75, "asymmetry": 0.0, "isotope": "61Ni", "quadrupole_coupling_size_MHz": 6.84, "highest_NQR_line_MHz": 3.42}, "Ni4": {"Vzz_1e21_V_per_m2": -1.66, "asymmetry": 0.05, "isotope": "61Ni", "quadrupole_coupling_size_MHz": 6.52, "highest_NQR_line_MHz": 3.26}, "Ga": {"Vzz_1e21_V_per_m2": 0.14, "asymmetry": 0.0, "isotope": "69Ga", "quadrupole_coupling_size_MHz": 0.569, "highest_NQR_line_MHz": 0.284}, "Al": {"Vzz_1e21_V_per_m2": -0.09, "asymmetry": 0.0, "Vzz_axis": "along c", "isotope": "27Al", "quadrupole_coupling_size_MHz": 0.309, "highest_NQR_line_MHz": 0.093}}}, "structure": {"cell": {"a": 3.534, "c": 10.611}, "sites": [["Ni", "1a", 0, 0, 0], ["Ni", "2e", 0, 0.5, 0.5], ["Ni", "2g", 0, 0, 0.3332], ["Ni", "4i", 0, 0.5, 0.166], ["Ga", "2h", 0.5, 0.5, 0.3332], ["Al", "1c", 0.5, 0.5, 0]], "relaxed_in": "r²SCAN", "starting_structure": "a calculated one from the Alexandria database"}, "ground_state": {"method": "r²SCAN", "program": "our DFT code", "energy_above_hull_meV_per_atom": 0, "magnetic_order": "ferromagnetic"}, "notes_on_the_results": {"notes": ["By Löwdin's projections, Al's p orbital along the axis of Vzz holds 0.84 electrons, and the two across it 0.84 each on average. These counts move charge from anions to cations, so they compare only between sites with like neighbours, and to about 0.03 electron. In our tests an imbalance of under 0.2 electron followed the gradient poorly.", "At Ni1, Ni2, Ni3, Ni4 and Ga, a coarser mesh of k-points may change the gradient by up to a quarter, or by 0.04 × 10²¹ V/m² where it is small."]}, "run_times": {"this_property": ["Our DFT code, r²SCAN single point with electric field gradients, 2 runs (12 atoms, spin-polarised): 33 s (726 k-points) and 48 s (1,352 k-points) on 16 vCPUs (AMD EPYC).", "Our DFT code, r²SCAN single point (12 atoms, 726 k-points, spin-polarised): 41 s on 16 vCPUs (AMD EPYC).", "Together these used 33 vCPU-minutes."]}}